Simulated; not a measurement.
{"film": "amorphous In–Ga–Zn oxide (In:Ga:Zn = 2:1:1)", "defect": "one added H", "method": "Plane-wave PAW DFT in VASP 6.6.1, with the potentials In_d, Ga_d_GW, Zn, O and H, at 450 eV, in a periodic amorphous cell of about 72 metal atoms, made self-consistent at the one k-point (¼, ¼, ¼). Each run begins with a rough one in PBEsol, which in a charged cell gives a BRMIX warning, as it starts from neutral atoms. Every run is a single point at a structure that r²SCAN relaxed in our DFT code, in a cell that a learned potential had quenched. A defect's structure is a minimum from a search about one site. It needn't be the lowest there, nor its charge the stable one. The cell has one defect for about 100 O, and a uniform background cancels any charge. Its O are matched to the perfect film's by the least movement, which also names any vacant site, and a distance from the defect is from the nearest of that site and its H. The O K edge is the absorption of X-rays by one O's 1s electron, in the dipole approximation, as the mean of three polarisations. The cell is made self-consistent, without spin, with a whole 1s electron or half of one taken from that O and from the cell, in the meta-GGA r²SCAN or LAK. With that density held, the empty levels are found at four special k-points. A line's energy is its level, plus the cost in total energy of the whole hole in the same functional, plus one constant for each method, which puts crystalline ZnO's highest peak at 537.6 eV, the median of seven published spectra, which span 1.1 eV. Lines are Gaussians, 1 eV wide at half height, and there are no vibrations or excitations of a second electron. Everything is for 528 to 548 eV. The edge is where the cross-section first reaches 0.25 Mb, the mean energy is weighted by it, and a peak is a maximum that stands out by 3% of the highest. An initial-state shift is the depth of r²SCAN's 1s level with no hole, less the mean in the perfect cell. For that, the levels of the half of the atoms that lie furthest from the defect are aligned with the perfect cell's. The O is the hydroxyl's, or at a vacancy the one within 4 Å whose level the vacancy changes most, up or down. It's compared with the O at the same site of the perfect film. A film's spectrum would be the mean over all its O. The initial-state shifts aren't corrected for the charged defect's periodic images or background. In, Ga and Zn count as bonded to O within 2.65, 2.35 and 2.5 Å, and to H within 2.45, 2.2 and 2.25, and H to O within 1.3.", "film's_making": "The film is modelled by 8 cubic, periodic and stoichiometric cells of 171 atoms, with no surface and no hydrogen of their own. A learned potential cooled each from a melt, at 10 K/ps from 1,900 to 700 K, at no pressure. r²SCAN relaxed the cells to zero pressure, though a cube keeps a shear stress of about 1 GPa, and aged them: it put a vacancy (neutral, and +2) or a proton at each O, or a hydride beside each metal atom, relaxed, undid that and relaxed again, and kept any form that was over 0.04 eV lower with no O–O or metal–metal bond. A wider search can still find lower ones. A sputtered or ALD film isn't made so, and its structure may differ.", "known_errors": "At three sites in r²SCAN with a whole hole, a 3×3×3 mesh in place of the four k-points changed the cross-section by 1% on average, and moved the edge and peaks by at most 0.1 eV, though a faint peak can come or go. No larger cell was tried, and no second code has repeated a spectrum.", "lab_check": "Six measured peaks of crystalline β-Ga₂O₃, In₂O₃ and Mg(OH)₂ were compared with our nearest ones. On the scale that we had fixed beforehand, from the highest peaks of ZnO and MgO, r²SCAN's with a whole hole were 1.0 eV off on average, or 30% of the peaks' spacing, which misses our bar of 15%. That matched different peaks of MgO, so after seeing the spectra we set the scale here on ZnO alone. On it the miss is 0.5 eV (15%) with a whole hole in either functional, which is no fresh test. Half a hole does as well on the oxides, but gives no separate first peak in the hydroxide. The heights weren't checked, and we found no measured spectrum of a film like these or of a defect.", "series": "O K edges: added H atoms in amorphous In–Ga–Zn oxide (In:Ga:Zn = 2:1:1)", "cell": {"name": "cell 4, site 132", "atoms_with_no_defect": "In36 Ga18 Zn18 O99", "side_Å": 13.0, "film's_density_g/cm³": 6.1}, "charge": "+1", "hydrogen_is": "a hydroxyl", "atoms_within_4_Å_of_the_defect_or_described_below,_by_their_numbers_in_this_cell,_xyz_in_Å": "H 171: 0.00 0.00 0.00; O 119: 0.90 -0.41 -0.20; O 164: -1.08 0.69 0.92; Ga 51: 0.64 -2.26 -0.02; In 2: 0.68 1.24 1.99; Ga 37: 2.15 0.81 -1.03; O 137: -0.77 -2.29 1.11; O 158: 1.46 2.28 0.30; O 116: 0.72 1.60 -2.14; Ga 38: -2.52 1.23 -0.12; O 169: -2.43 -0.16 -1.41; In 35: -1.76 -0.81 2.23; In 10: -0.07 3.16 -1.14; O 150: 0.48 -2.81 -1.79; O 160: 2.40 0.20 2.39; O 143: -0.15 -0.12 3.50; Ga 52: 0.59 0.36 -3.45; O 112: 2.19 -0.34 -2.74; O 132: -1.86 3.00 -0.15; Zn 70: -1.25 -2.16 -2.64; O 139: 3.68 -0.28 -0.36; O 73: 2.24 -2.97 0.60; Ga 53: -3.37 -1.81 -0.47; O 97: -3.58 -1.02 1.17", "O": "atom 119", "is": "a hydroxyl's O", "neighbours_(and_how_many_O_each_metal_has)": "Ga at 1.87 Å (4 O), Ga at 1.94 Å (6 O); H at 1.007 Å", "from_the_defect_Å": 1.01, "in_the_perfect_film": "Ga at 1.82 Å (4 O), Ga at 1.87 Å (6 O), In at 2.20 Å (6 O)", "moved_from_there_Å": 0.23, "initial-state_shift_in_r²SCAN_eV": 0.71, "of_which_the_change_from_the_perfect_film_eV": 1.16, "absorption_in_the_perfect_film": {"cross-section_in_Mb_at_every_0.5_eV_from_528_eV": {"r²SCAN, whole hole": "0.00 0.00 0.00 0.00 0.00 0.01 0.03 0.07 0.14 0.25 0.43 0.66 0.87 1.04 0.94 0.79 0.74 0.67 0.62 0.65 0.76 0.79 0.75 0.73 0.77 0.81 0.78 0.71 0.64 0.58 0.54 0.50 0.45 0.42 0.40 0.38 0.34 0.30 0.26 0.25 0.25", "r²SCAN, half a hole": "0.00 0.00 0.00 0.00 0.01 0.03 0.06 0.09 0.15 0.25 0.39 0.50 0.71 0.96 0.96 0.83 0.78 0.73 0.67 0.76 0.86 0.85 0.79 0.79 0.92 1.03 1.00 0.96 0.88 0.78 0.70 0.65 0.61 0.57 0.54 0.49 0.42 0.35 0.32 0.31 0.30", "LAK, whole hole": "0.00 0.00 0.00 0.00 0.00 0.01 0.03 0.07 0.14 0.25 0.42 0.63 0.84 1.02 0.96 0.80 0.71 0.66 0.60 0.62 0.73 0.75 0.73 0.71 0.73 0.77 0.76 0.70 0.64 0.57 0.52 0.49 0.45 0.41 0.38 0.37 0.33 0.30 0.25 0.24 0.25"}, "peaks_in_eV_(and_Mb)": {"r²SCAN, whole hole": "534.5 (1.04), 538.4 (0.79), 540.5 (0.81)", "r²SCAN, half a hole": "534.7 (0.99), 538.2 (0.87), 540.6 (1.03)", "LAK, whole hole": "534.6 (1.03), 538.3 (0.75), 540.7 (0.77)"}, "edge_eV": {"r²SCAN, whole hole": 532.5, "r²SCAN, half a hole": 532.48, "LAK, whole hole": 532.51}, "mean_energy_eV": {"r²SCAN, whole hole": 539.05, "r²SCAN, half a hole": 539.52, "LAK, whole hole": 539.04}}, "absorption_with_the_defect": {"cross-section_in_Mb_at_every_0.5_eV_from_528_eV": {"r²SCAN, whole hole": "0.00 0.00 0.00 0.00 0.00 0.00 0.00 0.00 0.00 0.01 0.04 0.09 0.18 0.33 0.50 0.64 0.73 0.75 0.90 1.12 1.12 1.00 1.13 1.32 1.25 1.16 1.02 0.95 0.91 0.77 0.61 0.50 0.47 0.48 0.46 0.39 0.34 0.31 0.29 0.28 0.28", "r²SCAN, half a hole": "0.00 0.00 0.00 0.00 0.00 0.00 0.00 0.00 0.01 0.03 0.06 0.10 0.18 0.29 0.39 0.48 0.59 0.62 0.67 0.75 0.77 0.75 0.87 1.05 1.22 1.36 1.37 1.41 1.42 1.24 0.99 0.83 0.78 0.74 0.66 0.57 0.49 0.43 0.39 0.37 0.36", "LAK, whole hole": "0.00 0.00 0.00 0.00 0.00 0.00 0.00 0.00 0.00 0.01 0.04 0.08 0.16 0.29 0.46 0.62 0.73 0.80 0.92 1.10 1.13 1.00 1.04 1.23 1.18 1.09 1.00 0.91 0.89 0.80 0.65 0.53 0.48 0.48 0.46 0.39 0.34 0.30 0.28 0.27 0.28"}, "peaks_in_eV_(and_Mb)": {"r²SCAN, whole hole": "537.7 (1.16), 539.5 (1.33)", "r²SCAN, half a hole": "541.8 (1.44)", "LAK, whole hole": "537.8 (1.15), 539.6 (1.25)"}, "edge_eV": {"r²SCAN, whole hole": 534.26, "r²SCAN, half a hole": 534.31, "LAK, whole hole": 534.36}, "mean_energy_eV": {"r²SCAN, whole hole": 540.12, "r²SCAN, half a hole": 540.95, "LAK, whole hole": 540.15}}, "change_from_the_perfect_film_eV": {"edge": {"r²SCAN, whole hole": 1.76, "r²SCAN, half a hole": 1.83, "LAK, whole hole": 1.85}, "mean energy": {"r²SCAN, whole hole": 1.07, "r²SCAN, half a hole": 1.43, "LAK, whole hole": 1.1}}, "run_times": ["r²SCAN ground state, with core levels and field gradients, in VASP, 2 runs (171 to 172 atoms): 772 to 1,294 s each on 16 vCPUs (AMD EPYC, Intel Xeon).", "r²SCAN single point with a core hole, and its absorption at that density, in VASP, 2 runs (171 to 172 atoms): 1,562 to 2,070 s each on 16 vCPUs (AMD EPYC).", "r²SCAN single point with half a core hole, and its absorption at that density, in VASP, 2 runs (171 to 172 atoms): 2,144 to 2,811 s each on 16 vCPUs (AMD EPYC, Intel Xeon).", "LAK single point with a core hole, and its absorption at that density, in VASP, 2 runs (171 to 172 atoms): 2,134 to 2,448 s each on 16 vCPUs (AMD EPYC).", "LAK ground state, with core levels and field gradients, in VASP, 2 runs (171 to 172 atoms): 632 to 1,128 s each on 16 vCPUs (AMD EPYC)."]}